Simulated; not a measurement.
{"formula": "C3H7NO2", "space_group": "Pna2_1", "property": "relaxed structure and formation energy", "method": {"name": "r²SCAN+rVV10", "program": "dft", "known_error": "On molecular and organic crystals with hydrogen in our tests, none with a Hubbard U, it put 14 formation energies 0.1 eV per atom below their measured enthalpies, and made volumes 5% too small, on average. Its competing phases and elements may have used any of our builds. Put on one zero, their energies agreed within 0.13 meV per atom in nine of ten, but about one magnetic run in fifty ended in another state."}, "notes": ["The hull is built from a list of measured and predicted phases of these elements, in the same method. Most of those were relaxed by a learned potential and then loosely by DFT, which in a few left the potential's cell as it was.", "The formation energy leaves out zero-point energy, which matters with so much hydrogen, and in our tests those of compounds rich in N–H bonds lay 0.06 to 0.19 eV per atom below their measured enthalpies.", "The cohesive energy is relative to free atoms, and not to free molecules.", "An organic compound can lie far above the hull and still keep, since its bonds change only over high barriers.", "The groups are judged by their atoms' distances, and leave out bonds to metals.", "A label such as C1 counts that element's sites, in the structure's order.", "The formation energy is relative to graphite, H₂ molecules, O₂ molecules and N₂ molecules.", "Another structure of this formula may hold other molecules, as an isomer does, and then isn't a form of the same compound.", "In a crystal of molecules, the gap in r²SCAN+rVV10 was typically 35 to 45% narrower than by G₀W₀ in our tests."], "values": {"formation_energy_eV_per_atom": -0.534, "energy_above_hull_meV_per_atom": 75, "cohesive_energy_eV_per_atom": 4.38, "band_gap_eV": 5.56, "gap_is_direct": false, "least_direct_gap_eV": 5.59, "density_g_per_cm3": 1.48, "volume_Å3_per_atom": 7.7, "magnetic_order": "none", "covalent_groups_of_non_metals_per_formula_unit": {"C3H7NO2": 1}, "dimensions_of_bonding": 0, "is_polar": true, "nearest_neighbours_Å": {"H–N": 1.03, "C–H": 1.09, "C–O": 1.25}, "neighbours": {"C1": "3 H at 1.09 Å and 1 C at 1.52 Å", "C2": "2 O at 1.25 and 1.27 Å (126° apart) and 1 C at 1.53 Å", "C3": "1 H at 1.09 Å, 1 N at 1.48 Å and 2 C at 1.52 and 1.53 Å", "H1, H3, H4 and H7": "1 C at 1.09 Å", "H2": "1 N at 1.03 Å, facing 1 O at 1.82 Å (N–H···O 162°)", "H5 and H6": "1 N at 1.04 to 1.05 Å, facing 1 O at 1.71 to 1.73 Å (N–H···O 165 to 173°)", "O1 and O2": "1 C at 1.25 to 1.27 Å", "N": "3 H (1 at 1.03, 1 at 1.04 and 1 at 1.05 Å) and 1 C at 1.48 Å"}, "lowest_mixture_of_other_formulas": [{"formula": "NH3·H2O", "space_group": "Pbca", "share_of_atoms": 0.538, "formation_energy_eV_per_atom": -0.675}, {"formula": "H2O", "space_group": "R-3", "share_of_atoms": 0.231, "formation_energy_eV_per_atom": -1.067, "structure_is_from": "the Materials Project"}, {"formula": "C", "share_of_atoms": 0.231}], "energy_above_that_mixture_meV_per_atom": 75}, "measured": ["Measured at 293 K: a = 12.007 Å, b = 6.029 Å and c = 5.832 Å (Iwama et al., Crystal Growth & Design, 2010; COD 4501605). The relaxed volume is 5.2% smaller. In the measured cell, the relaxed fractional coordinates put every atom but H within 0.14 Å of its measured place, and every H within 0.28 Å. A measured place of H is often rough, above all where it was found with X-rays, which hardly see H and put it too near the atom that it is bonded to.", "Measured: volume 8.12 Å³/atom (293 K, diffraction)."], "structure": {"cell": {"a": 11.773, "b": 5.852, "c": 5.81}, "sites": [["C", "4a", 0.0902, -0.0022, 0], ["C", "4a", 0.1442, 0.3031, 0.2864], ["C", "4a", 0.1637, 0.2071, 0.0443], ["H", "4a", 0.0003, 0.0434, 0.0039], ["H", "4a", 0.0566, 0.4434, 0.8813], ["H", "4a", 0.106, 0.8661, 0.1286], ["H", "4a", 0.1095, 0.9271, 0.8305], ["H", "4a", 0.1516, 0.3166, 0.7042], ["H", "4a", 0.1963, 0.5188, 0.8928], ["H", "4a", 0.2535, 0.1631, 0.0249], ["O", "4a", 0.0896, 0.4843, 0.3084], ["O", "4a", 0.1856, 0.1856, 0.4494], ["N", "4a", 0.1391, 0.3848, 0.8693]], "relaxed_in": "r²SCAN+rVV10", "before_relaxation": {"source": "a measured one from the Crystallography Open Database", "space_group": "Pna2_1", "cell": {"a": 12.007, "b": 6.029, "c": 5.832}, "sites": [["C", "4a", 0.0923, 0.0199, 0], ["C", "4a", 0.1438, 0.3113, 0.2882], ["C", "4a", 0.1635, 0.2206, 0.0457], ["H", "4a", 0.0151, 0.0603, 0.0097], ["H", "4a", 0.0688, 0.4392, 0.8889], ["H", "4a", 0.1084, 0.9075, 0.1119], ["H", "4a", 0.1081, 0.9638, 0.8494], ["H", "4a", 0.1494, 0.3405, 0.7335], ["H", "4a", 0.1845, 0.5096, 0.8956], ["H", "4a", 0.242, 0.1779, 0.0316], ["O", "4a", 0.0891, 0.4861, 0.3124], ["O", "4a", 0.1857, 0.1984, 0.4488], ["N", "4a", 0.1391, 0.3949, 0.8737]]}}, "notes_on_the_results": {"notes": ["DFT reaches this structure both by itself and after a learned potential has taken the relaxation's first steps. No distortion of lower symmetry was looked for, except any that an order of spins or orbitals brings, so the crystal may be unstable against one.", "Its volume ends 5% smaller than in the measured structure from which it began. The calculation leaves out thermal and zero-point expansion.", "The strongest bonds, judged by their lengths, form separate C₃H₇O₂N groups, and the shortest contact between those is H–O at 1.71 Å. Between atoms other than H it is O–N at 2.75 Å.", "Another structure of this formula, a measured one (COD 2311087) in space group P2_12_12_1, lies 2 meV per atom above the crystal, which counts as a tie, and its volume is about 2% larger.", "The relaxed crystal is itself among the listed phases, and the Materials Project or the COD lists a sample in its space group.", "No moments survive from a start with parallel spins.", "The band gap is indirect, from Γ to a point near k = (0.5, 0.5, 0.42). The least direct gap lies at Γ. Here k is in the reciprocal axes of the conventional cell."]}, "run_times": {"relaxation_and_ground_state": ["The learned potential PET-MAD, first guess at the structure, which DFT may not use (52 atoms): 18 s on 4 vCPUs (AMD EPYC).", "r²SCAN+rVV10 single point, 2 runs (52 atoms, 24 k-points, spin-polarised): 13 to 18 s each on 16 vCPUs (Intel Xeon).", "r²SCAN+rVV10 relaxation, 4 runs (52 atoms): from 13 s (18 k-points, 4 steps) to 33 s (24 k-points, 10 steps) on 16 vCPUs (Intel Xeon), summing to 94 s.", "r²SCAN+rVV10 single point with band energies, 3 runs (52 atoms, 24 k-points): from 12 s (bands at 8 k-points) to 20 s (bands at 57 k-points) on 16 vCPUs (Intel Xeon), summing to 48 s.", "Together these used 47 vCPU-minutes."]}}